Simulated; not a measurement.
{"formula": "KTlCl4", "space_group": "I4_1/a", "property": "electric field gradients and quadrupole couplings", "method": {"name": "r²SCAN+rVV10", "program": "dft", "known_error": "In our tests on 74 crystals, 83 quadrupole couplings of various elements lay typically 10% from the measured ones, and within 25% four times in five, though small ones can be far off."}, "notes": ["The gradients are for atoms at rest. Vzz is the tensor's principal value of largest size. A coupling is the size of eQVzz/h, for the isotope's tabulated quadrupole moment Q (Stone, IAEA, INDC(NDS)-0833, 2021).", "Spin–orbit coupling is left out, which can move the gradients at and beside Tl. In our tests it moved some heavy elements' by next to nothing, and Bi's in Bi₂Se₃ by over half.", "We haven't compared a gradient at Tl with measurement, so the known error doesn't cover it.", "The remaining notes are on the crystal's structure and ground state.", "The gap of a halide in r²SCAN+rVV10 is typically 25 to 35% too narrow, by our tests."], "caution": "The crystal's structure or ground state is in some doubt; see the notes after the results.", "structure": {"origin_choice": 2, "cell": {"a": 6.888, "c": 14.901}, "sites": [["K", "4a", 0, 0.25, 0.125], ["Tl", "4b", 0, 0.25, 0.625], ["Cl", "16f", 0.1733, 0.0037, 0.7138]], "relaxed_in": "r²SCAN+rVV10", "starting_structure": "a measured one from the Crystallography Open Database"}, "values": {"sites": {"K": {"Vzz_1e21_V_per_m2": 0.084, "asymmetry": 0.0, "isotope": "39K", "quadrupole_coupling_size_MHz": 0.123, "highest_NQR_line_MHz": 0.061}, "Tl": {"Vzz_1e21_V_per_m2": 7.06, "asymmetry": 0.0}, "Cl": {"Vzz_1e21_V_per_m2": 20.5, "asymmetry": 0.04, "Vzz_axis": "towards a neighbouring Tl", "isotope": "35Cl", "quadrupole_coupling_size_MHz": 40.4, "highest_NQR_line_MHz": 20.2}}}, "ground_state": {"method": "r²SCAN+rVV10", "program": "dft", "energy_above_hull_meV_per_atom": 0, "magnetic_order": "none"}, "notes_on_the_results": {"notes": ["Among the atoms of Cl, Vzz lies along 4 different directions.", "By Löwdin's projections, Cl's p orbital along the axis of Vzz holds 1.60 electrons, and the two across it 1.94 each on average. These counts move charge from anions to cations, so they compare only between sites with like neighbours, and to about 0.03 electron. In our tests such counts followed large changes of a gradient, but not always those of about 10%.", "The remaining notes are on the crystal's structure and ground state.", "Only estimates put some other structures of this formula higher, so one may still be lower. They rest on stored DFT results in the DFT code's r²SCAN, shifted by a fit to the scale of the DFT code's r²SCAN+rVV10. Only the shift depends on structures that a learned potential relaxed."]}, "run_times": {"this_property": ["r²SCAN+rVV10 single point with electric field gradients (12 atoms, 128 k-points): 21 s on 4 vCPUs (AMD EPYC).", "r²SCAN+rVV10 single point (12 atoms, 128 k-points): 22 s on 4 vCPUs (AMD EPYC).", "Together these used 2.9 vCPU-minutes."]}}